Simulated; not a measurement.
{"formula": "V2FeNi", "space_group": "P4/mmm", "property": "relaxed structure and formation energy", "method": {"name": "r²SCAN", "program": "dft", "known_error": "On magnetic metals in our tests, it missed measured formation enthalpies by 0.08 eV per atom and volumes by 2% on average. Its competing phases and elements may have used any of our builds. Put on one zero, their energies agreed within 0.13 meV per atom in nine of ten, but about one magnetic run in fifty ended in another state."}, "notes": ["A learned potential took the relaxation's first steps, and DFT finished it. No distortion of lower symmetry was looked for, except any that an order of spins or orbitals brings, so the crystal may be unstable against one.", "The hull is built from a list of measured and predicted phases of these elements, in the same method. Most of those were relaxed by a learned potential and then loosely by DFT, which in a few left the potential's cell as it was.", "In our tests the cohesive energies of 22 transition metals missed by 0.4 eV per atom on average, and a compound carries its elements' errors in proportion.", "The states at the Fermi level are averaged over about 0.1 eV.", "The formation energy is relative to bcc V, ferromagnetic bcc Fe and ferromagnetic fcc Ni.", "Our list of phases has no other structure of this formula, so none was compared.", "r²SCAN puts the magnetic metals Cr, Fe and Co too low in energy beside many of their compounds, so one that has been made can seem unstable, most of all where that element is among its competing phases. In our tests, the formation energies of CoSb, Co₂P, Zr₂Co, HfCo₂, FeGe, FeSi and Cr₃Si lay about 0.1 to 0.2 eV per atom above measured ones, but those of Pt's alloys with Cr or Fe (CrPt₃, FePt, FePt₃ and Fe₃Pt) lay about as far below.", "r²SCAN can give a metal moments that are too large, or that the real one lacks, and can choose the wrong order."], "caution": "Some of these results are doubtful; see the notes after them.", "values": {"formation_energy_eV_per_atom": -0.037, "energy_above_hull_meV_per_atom": 131, "cohesive_energy_eV_per_atom": 4.7, "band_gap_eV": 0.0, "states_at_fermi_level_per_eV_per_atom": 1.12, "unenhanced_sommerfeld_coefficient_mJ_per_K2_per_mol_of_atoms": 2.64, "density_g_per_cm3": 7.21, "volume_Å3_per_atom": 12.45, "magnetic_order": "ferrimagnetic", "kind_of_order_is_decided_in_this_method": true, "net_moment_μB_per_formula_unit": 1.81, "dimensions_of_bonding": 3, "is_polar": false, "nearest_neighbours_Å": {"V–Fe": 2.53, "V–Ni": 2.53}, "neighbours": {"V": "4 Fe at 2.53 Å, 4 Ni at 2.53 Å and 6 V (1 at 2.83, 1 at 2.85 and 4 at 2.96 Å)", "Fe": "8 V at 2.53 Å, 2 Ni at 2.84 Å and 4 Fe at 2.96 Å", "Ni": "8 V at 2.53 Å, 2 Fe at 2.84 Å and 4 Ni at 2.96 Å"}, "lowest_mixture_of_other_formulas": [{"formula": "V3Ni2", "space_group": "P2/m", "share_of_atoms": 0.625, "formation_energy_eV_per_atom": -0.192, "structure_is_from": "the Materials Project"}, {"formula": "VFe2", "space_group": "I4/mmm", "share_of_atoms": 0.375, "formation_energy_eV_per_atom": -0.127, "structure_is_by_analogy": true}], "energy_above_that_mixture_meV_per_atom": 131}, "structure": {"cell": {"a": 2.963, "c": 5.676}, "sites": [["V", "2g", 0, 0, 0.2492], ["Fe", "1c", 0.5, 0.5, 0], ["Ni", "1d", 0.5, 0.5, 0.5]], "relaxed_in": "r²SCAN", "before_relaxation": {"source": "a calculated one from the Alexandria database", "space_group": "P4/mmm", "cell": {"a": 2.63, "c": 6.909}, "sites": [["V", "2g", 0, 0, 0.2351], ["Fe", "1c", 0.5, 0.5, 0], ["Ni", "1d", 0.5, 0.5, 0.5]]}}, "notes_on_the_results": {"notes": ["The crystal's relaxation moved far from the starting structure."]}, "run_times": {"relaxation_and_ground_state": ["The learned potential PET-OMat, first guess at the structure, which DFT may not use (4 atoms): 12 s on 4 vCPUs (AMD EPYC).", "r²SCAN single point, 39 runs: from 6 s (4 atoms, 845 k-points, spin-polarised, light settings) to 91 s (8 atoms, 400 k-points, spin-polarised, light settings) on 4 vCPUs (Intel Xeon), summing to 16 min.", "r²SCAN single point (8 atoms, 2,352 k-points, spin-polarised): 61 s on 16 vCPUs (Intel Xeon).", "r²SCAN relaxation, 5 runs (4 atoms): from 24 s (768 k-points, 6 steps) to 63 s (726 k-points, spin-polarised, 10 steps) on 4 vCPUs (Intel Xeon), summing to 3.6 min.", "r²SCAN relaxation, 8 runs (spin-polarised): from 11 s (4 atoms, 4,096 k-points, 4 steps) to 91 s (4 atoms, 4,410 k-points, 13 steps) on 16 vCPUs, summing to 5.0 min.", "r²SCAN single point, 3 runs (spin-polarised, light settings): from 54 s (8 atoms, 392 k-points) to 1.7 min (4 atoms, 588 k-points) on 4 vCPUs (Intel Xeon), summing to 4.2 min.", "r²SCAN single point with band energies (4 atoms, 4,096 k-points, bands at 364 k-points, spin-polarised): 12 s on 16 vCPUs (Intel Xeon).", "Together these used 3.2 vCPU-hours."]}}